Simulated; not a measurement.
{"formula": "MnSeO4·5H2O", "space_group": "P-1", "property": "electric field gradients and quadrupole couplings", "method": {"name": "r²SCAN+U+rVV10 (U = 1.7 eV on Mn)", "program": "dft", "known_error": "In our tests on 74 crystals, none a known magnet or with a U, 83 quadrupole couplings lay typically 10% from the measured ones, but small ones can be far off, and in four salts with nearly degenerate d orbitals Fe's Mössbauer splittings were mostly 1.6 to 3 times too large."}, "notes": ["The gradients are for atoms at rest. Vzz is the tensor's principal value of largest size. A coupling is the size of eQVzz/h, for the isotope's tabulated quadrupole moment Q (Stone, IAEA, INDC(NDS)-0833, 2021). A site's number counts its element's sites in the structure's order.", "The gradients are those of the magnetic state, whose order, uneven filling of the orbitals or slight distortion can give a site a gradient or an asymmetry that the structure's symmetry forbids. Where it makes a site's atoms differ, the largest is given. An NQR line leaves out the hyperfine field of that order, which would split it.", "Our tests had no ²H. Where water or a CH₃, NH₃ or NH₄ group turns, a measured coupling is an average, and can be far smaller.", "The remaining notes are on the crystal's structure and ground state.", "In our tests on oxides of divalent Mn or Ni, the gap in r²SCAN with a U was mostly too narrow, by up to 1.8 eV.", "r²SCAN+U+rVV10 can choose the wrong magnetic order, or give one to a crystal that really has none."], "caution": "Some of these results are doubtful; see the notes after them.", "values": {"sites": {"Mn1": {"Vzz_1e21_V_per_m2": 3.23, "asymmetry": 0.84, "Vzz_axis": "at 83° to its shortest bond (to O)", "isotope": "55Mn", "quadrupole_coupling_size_MHz": 25.8, "highest_NQR_line_MHz": 7.0}, "Mn2": {"Vzz_1e21_V_per_m2": 3.5, "asymmetry": 0.64, "Vzz_axis": "at 88° to its shortest bond (to O)", "isotope": "55Mn", "quadrupole_coupling_size_MHz": 27.9, "highest_NQR_line_MHz": 7.84}, "H1": {"Vzz_1e21_V_per_m2": 3.3, "asymmetry": 0.16, "isotope": "2H", "quadrupole_coupling_size_MHz": 0.228, "highest_NQR_line_MHz": 0.18}, "H2": {"Vzz_1e21_V_per_m2": 4.01, "asymmetry": 0.1, "isotope": "2H", "quadrupole_coupling_size_MHz": 0.277, "highest_NQR_line_MHz": 0.215}, "H3": {"Vzz_1e21_V_per_m2": 3.42, "asymmetry": 0.16, "isotope": "2H", "quadrupole_coupling_size_MHz": 0.236, "highest_NQR_line_MHz": 0.186}, "H4": {"Vzz_1e21_V_per_m2": 3.34, "asymmetry": 0.13, "isotope": "2H", "quadrupole_coupling_size_MHz": 0.231, "highest_NQR_line_MHz": 0.181}, "H5": {"Vzz_1e21_V_per_m2": 3.64, "asymmetry": 0.12, "isotope": "2H", "quadrupole_coupling_size_MHz": 0.251, "highest_NQR_line_MHz": 0.196}, "H6": {"Vzz_1e21_V_per_m2": 3.82, "asymmetry": 0.11, "isotope": "2H", "quadrupole_coupling_size_MHz": 0.264, "highest_NQR_line_MHz": 0.205}, "H7": {"Vzz_1e21_V_per_m2": 3.55, "asymmetry": 0.12, "isotope": "2H", "quadrupole_coupling_size_MHz": 0.246, "highest_NQR_line_MHz": 0.192}, "H8": {"Vzz_1e21_V_per_m2": 3.26, "asymmetry": 0.13, "isotope": "2H", "quadrupole_coupling_size_MHz": 0.225, "highest_NQR_line_MHz": 0.177}, "H9": {"Vzz_1e21_V_per_m2": 3.46, "asymmetry": 0.14, "isotope": "2H", "quadrupole_coupling_size_MHz": 0.239, "highest_NQR_line_MHz": 0.187}, "H10": {"Vzz_1e21_V_per_m2": 3.39, "asymmetry": 0.13, "isotope": "2H", "quadrupole_coupling_size_MHz": 0.234, "highest_NQR_line_MHz": 0.183}, "Se": {"Vzz_1e21_V_per_m2": 1.29, "asymmetry": 0.92}, "O1": {"Vzz_1e21_V_per_m2": -14.3, "asymmetry": 0.64, "isotope": "17O", "quadrupole_coupling_size_MHz": 8.84, "highest_NQR_line_MHz": 2.48}, "O2": {"Vzz_1e21_V_per_m2": -13.4, "asymmetry": 0.76, "isotope": "17O", "quadrupole_coupling_size_MHz": 8.29, "highest_NQR_line_MHz": 2.28}, "O3": {"Vzz_1e21_V_per_m2": 17.1, "asymmetry": 0.12, "isotope": "17O", "quadrupole_coupling_size_MHz": 10.6, "highest_NQR_line_MHz": 3.16}, "O4": {"Vzz_1e21_V_per_m2": -13.9, "asymmetry": 0.75, "isotope": "17O", "quadrupole_coupling_size_MHz": 8.62, "highest_NQR_line_MHz": 2.38}, "O5": {"Vzz_1e21_V_per_m2": 17.1, "asymmetry": 0.11, "isotope": "17O", "quadrupole_coupling_size_MHz": 10.6, "highest_NQR_line_MHz": 3.16}, "O6": {"Vzz_1e21_V_per_m2": -14.3, "asymmetry": 0.69, "isotope": "17O", "quadrupole_coupling_size_MHz": 8.85, "highest_NQR_line_MHz": 2.47}, "O7": {"Vzz_1e21_V_per_m2": -13.4, "asymmetry": 0.82, "isotope": "17O", "quadrupole_coupling_size_MHz": 8.3, "highest_NQR_line_MHz": 2.26}, "O8": {"Vzz_1e21_V_per_m2": 17.5, "asymmetry": 0.12, "isotope": "17O", "quadrupole_coupling_size_MHz": 10.8, "highest_NQR_line_MHz": 3.23}, "O9": {"Vzz_1e21_V_per_m2": 16.9, "asymmetry": 0.08, "isotope": "17O", "quadrupole_coupling_size_MHz": 10.5, "highest_NQR_line_MHz": 3.13}}}, "structure": {"cell": {"a": 6.235, "b": 6.333, "c": 10.614, "alpha": 76.39, "beta": 82.23, "gamma": 70.71}, "sites": [["Mn", "1a", 0, 0, 0], ["Mn", "1g", 0, 0.5, 0.5], ["H", "2i", 0.103, 0.3219, 0.0973], ["H", "2i", 0.1304, 0.1481, 0.7102], ["H", "2i", 0.1656, 0.6207, 0.8774], ["H", "2i", 0.2231, 0.8012, 0.5112], ["H", "2i", 0.2526, 0.6203, 0.6442], ["H", "2i", 0.2621, 0.9362, 0.2977], ["H", "2i", 0.2955, 0.1089, 0.3702], ["H", "2i", 0.3592, 0.1518, 0.6301], ["H", "2i", 0.3599, 0.1739, 0.8678], ["H", "2i", 0.447, 0.901, 0.8911], ["Se", "2i", 0.3573, 0.5244, 0.211], ["O", "2i", 0.0275, 0.7285, 0.9088], ["O", "2i", 0.1491, 0.7033, 0.5752], ["O", "2i", 0.174, 0.7841, 0.1757], ["O", "2i", 0.1947, 0.1879, 0.6229], ["O", "2i", 0.2918, 0.4038, 0.3604], ["O", "2i", 0.3146, 0.0354, 0.8986], ["O", "2i", 0.3402, 0.9462, 0.3685], ["O", "2i", 0.3538, 0.367, 0.1092], ["O", "2i", 0.3866, 0.4498, 0.7933]], "relaxed_in": "r²SCAN+U+rVV10 (U = 1.7 eV on Mn)", "starting_structure": "a measured one from the Crystallography Open Database"}, "ground_state": {"method": "r²SCAN+U+rVV10", "program": "dft", "energy_above_hull_meV_per_atom": 14, "magnetic_order": "ferromagnetic", "kind_of_order_is_decided_in_this_method": false}, "notes_on_the_results": {"notes": ["By Löwdin's projections, Mn1's d orbitals hold 5.18 electrons, and dxy + dx²−y² − (dxz + dyz)/2 − dz² is +0.01, with z along the axis of Vzz; Mn2's d orbitals hold 5.18 electrons, and dxy + dx²−y² − (dxz + dyz)/2 − dz² is +0.02, with z along the axis of Vzz. These counts move charge from anions to cations, so they compare only between sites with like neighbours, and to about 0.03 electron. A positive imbalance makes Vzz more positive, but uneven p orbitals, which aren't counted, often outweigh it.", "Where the asymmetry is near 1, Vzz's sign and axis say little.", "The remaining notes are on the crystal's structure and ground state.", "The magnetic order is undecided, since the lowest states are too close to rank with confidence.", "The gap depends on the order: in r²SCAN+U+rVV10 and on the same k-points, another state, with opposed spins and no net moment, has a gap that is 0.08 eV wider."]}, "run_times": {"this_property": ["r²SCAN+U+rVV10 single point with electric field gradients (42 atoms, 108 k-points, spin-polarised): 62 s on 16 vCPUs (AMD EPYC).", "r²SCAN+U+rVV10 single point (42 atoms, 108 k-points, spin-polarised): 74 s on 16 vCPUs (AMD EPYC).", "Together these used 36 vCPU-minutes."]}}